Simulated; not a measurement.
{"formula": "Ca2Rh5GaSi2", "space_group": "P4/mbm", "property": "plasma frequency and Fermi velocity", "method": {"name": "r²SCAN", "program": "The DFT code and BoltzTraP2 26.3.1", "known_error": "In our tests on 28 metals, its plasma frequencies missed the measured ones by 13% in the median and were mostly too high, most of all in the magnets Fe and FeSn, at 1.7 and 2.6 times the measured."}, "notes": ["BoltzTraP2 interpolated the bands from 462 irreducible k-points. The sums over the Fermi surface are at 300 K, without spin–orbit coupling. The plasma frequency is Drude's, unscreened. All electrons are taken to have one mean free path λ, which isn't calculated. Correlations that make electrons heavier are left out."], "structure": {"cell": {"a": 9.933, "c": 3.192}, "sites": [["Ca", "4g", 0.1729, 0.6729, 0], ["Rh", "2c", 0, 0.5, 0.5], ["Rh", "8j", 0.0679, 0.207, 0.5], ["Ga", "2a", 0, 0, 0], ["Si", "4g", 0.3725, 0.8725, 0]], "relaxed_in": "r²SCAN", "starting_structure": "a calculated one from the Alexandria database"}, "values": {"plasma_frequency_eV": 2.86, "rms_fermi_velocity_1e5_m_per_s": 4.47, "resistivity_times_mean_free_path_1e-16_ohm_m2": 28.7, "lowest_plasma_frequency_eV": 2.44, "highest_plasma_frequency_eV": 3.56, "resistivity_times_mean_free_path_along_best_axis_1e-16_ohm_m2": 17.4, "resistivity_times_mean_free_path_along_worst_axis_1e-16_ohm_m2": 42.4}, "ground_state": {"method": "r²SCAN", "program": "dft", "energy_above_hull_meV_per_atom": 24, "magnetic_order": "none"}, "notes_on_the_results": {"notes": ["The plasma frequency is 2.44 eV in the ab plane and 3.56 along c, with a root mean square of 2.86. On their own k-mesh, these sums have 0.25 states per eV and atom at the Fermi level.", "The resistivity times λ is 42.4 × 10⁻¹⁶ Ω m² in the ab plane and 17.4 along c, with a harmonic mean of 28.7."]}, "run_times": {"this_property": ["r²SCAN single point with band energies, 7 runs (20 atoms, 144 k-points): from 11 s (bands at 42 k-points) to 55 s (bands at 190 k-points) on 16 vCPUs, summing to 3.5 min.", "BoltzTraP2, band interpolation and Boltzmann transport, 4 runs (20 atoms): from 3 s (9 bands, 42 irreducible k-points) to 5 s (10 bands, 462 irreducible k-points) on 4 vCPUs (AMD EPYC), summing to 14 s.", "Together these used 57 vCPU-minutes."]}}